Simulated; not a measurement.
{"formula": "Sc4V2O9", "space_group": "P-3c1", "property": "band gap and magnetic moments under pressure", "method": {"name": "r²SCAN+U (U = 1 eV on V), from cells of slightly less and more volume with the shape and atoms relaxed, at 0 K", "program": "dft", "known_error": "In our tests of r²SCAN on nine mostly stiff crystals without moments, the gap's dE/d ln V was on average 1.0 eV from the measured one and its dE/dP 7 meV per GPa, though a soft crystal's error per GPa can be many times that, and those tests say nothing of a magnet's slopes."}, "notes": ["The remaining notes are on the crystal's structure and ground state.", "In our tests on oxides, the gap in r²SCAN with a U missed measured ones by 0.5 eV on average, and was about as often too wide as too narrow.", "r²SCAN+U can choose the wrong magnetic order, or give one to a crystal that really has none."], "caution": "Some of these results are doubtful; see the notes after them.", "values": {"gap_slope_with_pressure_meV_per_GPa": null, "gap_slope_with_log_volume_eV": null, "least_direct_gap_slope_with_log_volume_eV": null, "log_moment_slope_with_log_volume": null, "hydrostatic_bulk_modulus_GPa": null}, "structure": {"cell": {"a": 5.242, "c": 14.108}, "sites": [["Sc", "4d", "1/3", "2/3", 0.0251], ["Sc", "4d", "1/3", "2/3", 0.3132], ["V", "4c", 0, 0, 0.1484], ["O", "6f", 0.2909, 0, 0.25], ["O", "12g", 0.0343, 0.3567, 0.9158]], "relaxed_in": "r²SCAN+U (U = 1 eV on V)", "starting_structure": "a calculated one from the Alexandria database"}, "ground_state": {"method": "r²SCAN+U", "program": "dft", "energy_above_hull_meV_per_atom": 48, "band_gap_eV": 1.48, "magnetic_order": "antiferromagnetic"}, "notes_on_the_results": {"notes": ["Under pressure the cell has a strain that costs next to nothing, so no slope is given.", "Its elastic constants didn't settle whether the structure is mechanically stable, and these results are for it with its symmetry kept."]}, "run_times": {"this_property": ["r²SCAN+U relaxation in a fixed cell, 5 runs (60 atoms, 60 k-points, spin-polarised): from 2.5 min (5 steps) to 6.4 min (11 steps) on 16 vCPUs (AMD EPYC), summing to 22 min."]}}